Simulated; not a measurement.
{"formula": "Y5Ru", "space_group": "C2/m", "property": "relaxed structure and formation energy", "method": {"name": "r²SCAN", "program": "dft", "known_error": "On alloys and other crystals with few anions or none in our tests, it missed measured formation enthalpies by 0.05 eV per atom and volumes by 1.5% on average. Its competing phases and elements may have used any of our builds. Put on one zero, their energies agreed within 0.13 meV per atom in nine of ten, but about one magnetic run in fifty ended in another state."}, "notes": ["A learned potential took the relaxation's first steps, and DFT finished it. No distortion of lower symmetry was looked for, except any that an order of spins or orbitals brings, so the crystal may be unstable against one.", "The hull is built from a list of measured and predicted phases of these elements, in the same method. Most of those were relaxed by a learned potential and then loosely by DFT, which in a few left the potential's cell as it was.", "In our tests the cohesive energies of 22 transition metals missed by 0.4 eV per atom on average, and a compound carries its elements' errors in proportion.", "The states at the Fermi level are averaged over about 0.1 eV.", "A label such as Y1 counts that element's sites, in the structure's order.", "The formation energy is relative to hcp Y (ferromagnetic in r²SCAN, unlike the real metal; the moments lower that metal by about 40 meV per Y atom) and hcp Ru.", "Our list of phases has no other structure of this formula, so none was compared."], "caution": "Some of these results are doubtful; see the notes after them.", "structure": {"cell": {"a": 12.294, "b": 3.56, "c": 8.544, "beta": 111.81}, "sites": [["Y", "2a", 0, 0, 0], ["Y", "4i", 0.3368, 0, 0.216], ["Y", "4i", 0.3702, 0, 0.6262], ["Ru", "2c", 0, 0, 0.5]], "relaxed_in": "r²SCAN", "before_relaxation": {"source": "a calculated one from the Alexandria database", "space_group": "C2/m", "cell": {"a": 12.237, "b": 3.569, "c": 8.448, "beta": 111.8}, "sites": [["Y", "2a", 0, 0, 0], ["Y", "4i", 0.3361, 0, 0.2141], ["Y", "4i", 0.3687, 0, 0.6285], ["Ru", "2c", 0, 0, 0.5]]}}, "values": {"formation_energy_eV_per_atom": -0.118, "energy_above_hull_meV_per_atom": 78, "cohesive_energy_eV_per_atom": 4.6, "band_gap_eV": 0.0, "states_at_fermi_level_per_eV_per_atom": 0.75, "unenhanced_sommerfeld_coefficient_mJ_per_K2_per_mol_of_atoms": 1.78, "density_g_per_cm3": 5.22, "volume_Å3_per_atom": 28.93, "magnetic_order": "ferrimagnetic", "kind_of_order_is_decided_in_this_method": false, "net_moment_μB_per_formula_unit": 0.0, "dimensions_of_bonding": 3, "is_polar": false, "nearest_neighbours_Å": {"Y–Ru": 2.86, "Y–Y": 3.34}, "neighbours": {"Y1": "12 Y at 3.48 to 3.86 Å", "Y2": "2 Ru at 3.08 Å and 11 Y at 3.34 to 3.94 Å", "Y3": "2 Ru at 2.86 Å (77° apart) and 10 Y at 3.34 to 3.74 Å", "Ru": "8 Y (4 at 2.86 and 4 at 3.08 Å) [cube]"}, "shortest_distances_of_other_pairs_Å": {"Ru–Ru": 3.56}, "lowest_mixture_of_other_formulas": [{"formula": "Y3Ru", "space_group": "Pnma", "share_of_atoms": 0.667, "formation_energy_eV_per_atom": -0.293, "structure_is_from": "the Materials Project"}, {"formula": "Y", "share_of_atoms": 0.333}], "energy_above_that_mixture_meV_per_atom": 78}, "notes_on_the_results": {"notes": ["The magnetic order is undecided, since the lowest states are too close to rank with confidence. DFT often gives a metal weak moments that the real one lacks, so this one's may not be real.", "In its magnetic order, a distortion shifts atoms by up to 0.03 Å, which is averaged out in the structure that is given."]}, "run_times": {"relaxation_and_ground_state": ["The learned potential PET-MAD, first guess at the structure, which DFT may not use (6 atoms): 8 s on 4 vCPUs (Intel Xeon).", "r²SCAN single point, 7 runs (6 atoms): from 10 s (180 k-points, light settings) to 38 s (240 k-points, spin-polarised, light settings) on 4 vCPUs (Intel Xeon), summing to 3.5 min.", "r²SCAN single point, 7 runs (spin-polarised): from 22 s (12 atoms, 108 k-points, light settings) to 4.3 min (24 atoms, 60 k-points, light settings) on 16 vCPUs, summing to 7.8 min.", "r²SCAN relaxation, 4 runs (spin-polarised): from 20 s (6 atoms, 270 k-points, 5 steps) to 3.7 min (24 atoms, 96 k-points, 4 steps) on 16 vCPUs (AMD EPYC), summing to 11 min.", "r²SCAN single point with band energies (24 atoms, 150 k-points, bands at 130 k-points, spin-polarised): 5.7 min on 16 vCPUs (Intel Xeon).", "Together these used 6.7 vCPU-hours."]}}